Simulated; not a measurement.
{"formula": "Fe4Pd5Au", "space_group": "P4/mmm", "property": "Mössbauer parameters", "of": {"nucleus": "197Au"}, "method": {"name": "r²SCAN", "program": "dft", "known_error": "Those of linear gold(I) were 11 to 38% too small, and those of square-planar gold(III) up to 1.9 mm/s off, most of all where the measured one is near zero. These runs use the DFT code's usual PAW data, as the ground state did."}, "notes": ["The hyperfine field rests on the calculated magnetic order, leaves out its orbital and dipolar parts, which can be as large, and isn't given as a value. It has hardly been tested at this nucleus, and may be several times off.", "Spin–orbit coupling is left out, which can move the gradients at and beside Au. In our tests it moved some heavy elements' by next to nothing, and Bi's in Bi₂Se₃ by over half.", "The gradients are those of the magnetic state, whose order, uneven filling of the orbitals or slight distortion can give a site a gradient or an asymmetry that the structure's symmetry forbids.", "The remaining notes are on the crystal's structure and ground state.", "r²SCAN puts the magnetic metals Cr, Fe and Co too low in energy beside many of their compounds, so one that has been made can seem unstable, most of all where that element is among its competing phases.", "r²SCAN can give a metal moments that are too large, or that the real one lacks, and can choose the wrong order."], "caution": "The crystal's structure or ground state is in some doubt; see the notes after the results.", "structure": {"cell": {"a": 2.74, "c": 18.966}, "sites": [["Fe", "2g", 0, 0, 0.0973], ["Fe", "2g", 0, 0, 0.2919], ["Pd", "1c", 0.5, 0.5, 0], ["Pd", "2h", 0.5, 0.5, 0.1944], ["Pd", "2h", 0.5, 0.5, 0.386], ["Au", "1b", 0, 0, 0.5]], "relaxed_in": "r²SCAN", "starting_structure": "a calculated one from the Alexandria database"}, "values": {"sites": {"Au": {"isomer_shift_mm_per_s": null, "quadrupole_splitting_mm_per_s": 0.57, "Vzz_1e21_V_per_m2": 5.36, "asymmetry": 0, "Vzz_axis": "along c", "contact_hyperfine_field_T": null}}}, "ground_state": {"method": "r²SCAN", "program": "dft", "energy_above_hull_meV_per_atom": 15, "magnetic_order": "ferromagnetic", "kind_of_order_is_decided_in_this_method": false}, "notes_on_the_results": {"notes": ["The parameters are for atoms at rest. Velocities are for the γ ray of 77.3 keV. The splitting has the sign of eQVzz, for the ground level's tabulated quadrupole moment Q of +547 mb (Stone, IAEA, INDC(NDS)-0833, 2021).", "At Au the isomer shift comes out as +0.88 mm/s.", "At Au the calculation gives a contact hyperfine field of −38.6 T, counted as positive along the crystal's net spin moment.", "By Löwdin's projections in the DFT code, Au's d orbitals hold 9.73 electrons, and dxy + dx²−y² − (dxz + dyz)/2 − dz² is −0.02, with z along the axis of Vzz. These counts move charge from anions to cations, so they compare only between sites with like neighbours, and to about 0.03 electron. A positive imbalance makes Vzz more positive, but uneven p orbitals, which aren't counted, often outweigh it.", "The isomer shift is against a source in Pt, from the density at the nucleus by a straight line that is fitted to the measured shifts of 12 sites. It misses those by nearly a fifth of their range, so the shift isn't given as a value.", "The remaining notes are on the crystal's structure and ground state.", "The magnetic order is undecided, since the lowest states are too close to rank with confidence."]}, "run_times": {"this_property": ["r²SCAN single point with electric field gradients (10 atoms, 2,646 k-points, spin-polarised): 3.0 min on 16 vCPUs (Intel Xeon).", "r²SCAN single point with electric field gradients on a coarser k-mesh as a check (10 atoms, 1,296 k-points, spin-polarised): 2.7 min on 4 vCPUs (Intel Xeon).", "r²SCAN single point (10 atoms, 676 k-points, spin-polarised): 36 s on 16 vCPUs (AMD EPYC).", "Together these used 67 vCPU-minutes."]}}